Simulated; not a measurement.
{"formula": "Zr2Ti4Ga3C3", "space_group": "C2/c", "property": "Bader charges", "method": {"name": "r²SCAN, with Bader's analysis of the density", "program": "our DFT code", "known_error": "In our tests on over 100 crystals, our DFT code's and VASP's mean charges of an element differed by 0.01 e in the median, and by about 0.3 e at most, in perchlorates, where our DFT code's match a calculation with all the electrons."}, "notes": ["A Bader charge is not an oxidation state: in a salt it's usually smaller, and in an alloy it also counts how the atoms share the space.", "Our own script averages the atoms' charges, and gives any maximum of the density on a bond between two like atoms of a non-metal or metalloid to those atoms.", "Electrons between the atoms, as in an electride, count as an atom's unless the density has a maximum there."], "structure": {"cell": {"a": 9.424, "b": 5.44, "c": 13.816, "beta": 103.16}, "sites": [["Zr", "8f", 0.0473, 0.082, 0.8957], ["Ti", "8f", 0.1102, 0.4127, 0.0808], ["Ti", "8f", 0.2251, 0.4183, 0.4192], ["Ga", "4e", 0, 0.4703, 0.25], ["Ga", "8f", 0.2228, 0.1388, 0.2503], ["C", "4c", 0.25, 0.25, 0], ["C", "8f", 0.0844, 0.2532, 0.5001]], "relaxed_in": "r²SCAN", "starting_structure": "a calculated one from the Open Quantum Materials Database"}, "values": {"mean_charges_e": {"Zr": 1.66, "Ti": 1.5, "Ga": -1.01, "C": -2.09}, "mean_basin_volumes_Å3": {"Zr": 14.5, "Ti": 9.5, "Ga": 21.8, "C": 13.3}}, "ground_state": {"method": "r²SCAN", "program": "our DFT code", "energy_above_hull_meV_per_atom": 3, "magnetic_order": "none"}, "run_times": {"this_property": ["Our DFT code, r²SCAN single point with Bader charges (24 atoms, 288 k-points): 42 s on 16 vCPUs (AMD EPYC)."]}}